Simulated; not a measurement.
{"formula": "LiInS2", "space_group": "Pna2_1", "property": "the band gap in LAK, TASK, mTASK or HLE17, semilocal stand-ins for a hybrid", "method": {"name": "a meta-GGA made for gaps, starting from the crystal as relaxed in r²SCAN", "program": "VASP 6.6.1", "settings": {"functional": "HLE17"}, "run_in": "HLE17", "in_general": "Each meta-GGA is self-consistent on the ground state's structure and magnetic order, without spin–orbit coupling. In our tests against measured gaps, mean errors for s–p semiconductors and wide-gap insulators were: TASK +0.1 and −0.5 eV, mTASK +0.4 and +0.5, LAK −0.2 and −2.4, HLE17 −0.3 and −1.7, and r²SCAN −0.6 and −2.5. All were low for oxides with empty d shells, and TASK averaged −0.7 in oxides and fluorides. VASP gives the levels, and our own scripts find the band edges. Any check in GPAW calls Libxc through a wrapper of our own for LAK and HLE17, and makes some of its PAW files afresh.", "caveats": ["HLE17's authors scaled its exchange and correlation empirically, partly to match semiconductors' measured band gaps, and this crystal may have been among those used."]}, "values": {"band_gap_in_HLE17_in_eV": 2.92, "excess_of_the_least_direct_gap_over_the_band_gap_in_HLE17_in_eV": 0}, "structure": {"cell": {"a": 6.934, "b": 8.095, "c": 6.527}, "sites": [["Li", "4a", 0.0852, 0.1242, 0], ["In", "4a", 0.0812, 0.6256, 0.0019], ["S", "4a", 0.081, 0.6279, 0.3818], ["S", "4a", 0.083, 0.1231, 0.3751]], "relaxed_in": "r²SCAN", "starting_structure": "a measured one from the Crystallography Open Database"}, "notes_on_the_results": {"notes": ["Band gap in HLE17, by VASP, on the structure that r²SCAN gave: 2.92 eV, direct, at Γ.", "Band gap in r²SCAN itself, by our DFT code in the ground state: 2.76 eV, direct, at Γ."]}, "run_times": {"this_calculation": ["VASP, HLE17 ground state and band-edge search (16 atoms, 36 k-points): 7.5 min on 16 vCPUs (AMD EPYC)."]}}